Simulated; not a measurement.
{"subject": "Zn₂SnO₄ with Sb on 25% of the Sn sites (3.1×10²¹ cm⁻³)", "series": ["Dopants on 25% of the Sn sites of Zn₂SnO₄ (3.1×10²¹ cm⁻³)", "Sb on Sn in Zn₂SnO₄"], "host": {"name": "Zn₂SnO₄", "space_group": "P4_122", "conventional_vectors_ang": {"a": [6.133, 0.0, 0.0], "b": [0.0, 6.133, 0.0], "c": [0.0, 0.0, 8.615]}, "about": "Its lattice was relaxed beforehand in our DFT code, with r²SCAN. It's an inverse spinel with its octahedral Zn and Sn ordered.", "conduction_edge_at": "Γ", "valence_edge_at": "0.56 of the way from Γ to Z"}, "cell": {"about": "One neutral dopant in a periodic cell with the undoped lattice, so the dopants form an ordered array, all of them substitutional, with no pairs, clusters or compensating defects. It doesn't show whether so much can be dissolved, or how much of it would be active in a real sample. In particular, one neutral dopant can't form a negative DX centre by taking another's electron.", "formula": "Zn8Sn3O16Sb", "nearest_dopants_apart_ang": 6.1, "vectors_ang": [[6.133, 0.0, 0.0], [0.0, 6.133, 0.0], [0.0, 0.0, 8.615]]}, "structure": {"method": "r²SCAN in VASP 6.6.1 (our patched build), on a k-mesh of 4×4×4, shifted off Γ, with our own optimiser. PBEsol first relaxed 6 starts with no symmetry in a cell of 56 atoms: the dopant on its site, with its neighbours moved out or in, with a bond broken in either of two ways, and shaken. r²SCAN then relaxed the lowest few there, each with the symmetry that it nearly had, and the best once more with no symmetry and a bond stretched. The lowest, and up to three others that might be lower at this concentration, were then relaxed in this cell. A form with less symmetry is taken only if it's lower by about 0.03 eV. In r²SCAN, a dopant whose valence differs from the replaced atom's began with a moment, and unless one is given lost it, or was lower without it. A hybrid's own relaxation, which wasn't run, might trap a carrier that this leaves free.", "site": "Sn site, beside 6 O", "point_group": "2", "keeps_the_site's_symmetry": true, "dopant's_move_ang": 0.0, "bonds_ang": ["O 2.006", "O 2.006", "O 2.050", "O 2.050", "O 2.086", "O 2.086"], "the_replaced_atom's_bonds_ang": ["O 2.035", "O 2.035", "O 2.080", "O 2.080", "O 2.112", "O 2.112"], "atoms_near_the_dopant_ang": ["Sb 0.000 0.000 0.000", "O 1.473 -1.362 0.046", "O -1.473 -1.362 -0.046", "O 0.129 0.142 2.041", "O -0.129 0.142 -2.041", "O -1.467 1.482 -0.075", "O 1.467 1.482 0.075"]}, "lattice_strain": {"method": "r²SCAN in VASP 6.6.1 (our patched build): the doped cell's stress, less the undoped cell's and corrected for the plane waves' cutoff and the forces left on its atoms, over the host's stiffness. This is the strain that would free the cell, to first order, averaged over the dopant's orientations. It includes the free carriers' own effect. The bands below are at the undoped lattice, and the gap's further change is the undoped host's under this strain, in r²SCAN.", "known_error": "Against measured lattices, for 17 dopants in Si, Ge, diamond, GaAs, GaSb and two oxides, the median error in the strain over the dopants' density was 0.25 Å³, or 9%, with every sign right, which passed our check. In those oxides, Nb's in SrTiO₃ was 1% too large, and Sn's in In₂O₃ 37% too small. It has no layered host.", "mean_linear_strain_percent": 0.419, "by_axis_percent": {"across c": 0.457, "along c": 0.345}, "linear_strain_over_the_dopants'_density_ang3": 1.36, "gap's_further_change_eV": -0.05}, "bands": {"method": "Each method is a self-consistent run in VASP 6.6.1 (our patched build) on the structure above, with a Gaussian smearing of 0.08 eV and no spin–orbit coupling. Our own script unfolds its orbitals by projecting them on the host's Bloch states. A doped cell's band edge is where most of the weight of the host's edge state has gone, so the dopant's own states may lie in the gap beyond it. Where the dopant splits degenerate states, an edge or valley is the mean of those that fold onto one k-point of the cell. Changes are from the same cell with no dopant, and an edge's own shift is against the mean potential at the cores of the host's atoms beyond the dopant's neighbours. A share on an atom is that of the weight within all the atoms' spheres. Carriers count as free where over half of their orbital (or 35%, if that gives a whole number of them) lies on the host's few states nearest the edge, or nearly all on its nearest dozen, and the edge itself holds some. Two filled orbitals that share one such state evenly count as one. The plane waves reach 430 eV, with the PAW files O_GW, Sb_GW, Sn_d and Zn_GW. The undoped host's Fermi surface for that many carriers comes from fine k-meshes of its primitive cell, in the same method, at 0 K, and gives the rigid bands' values. The unfolded band's shift and slope at one pair of k-points then give the values with the dopant, and those with the same carriers in a uniform background in its place. Those points lie away from the array's Bragg planes, on HSE06's surface for the nearest of 0.5, 1, 2 or 3 carriers in the cell. An ordered array also slows an orbital just by mixing in the host's states that it folds nearby, as a random alloy wouldn't. So the slope is divided by that which the same mixture of up to 14 of the nearest would have in the rigid bands. The Fermi level and the edges keep the array's repulsion between those states, except among nearly level ones, whose mean is taken. The optical mass is ne²/ε₀ωp², with ωp unscreened, so a measured plasma edge lies lower by about √ε∞. It has no enhancement by phonons. None of these functionals has the carriers' dynamical screening, which narrows a real doped crystal's gap, and only the hybrid has part of their exchange. The absorption edge is the lowest vertical transition that the carriers don't block, whether or not it's allowed, with no excitons or band tails. The band that holds no carriers is taken to shift as its edge does.", "known_error": "The masses missed our check against measured plasma energies: for 10 pairs of host and dopant, HSE06's median error was 32%, and the meta-GGAs' 19 to 34%. In HSE06, Mo in In₂O₃ got no mass, and counts as a miss. P in Ge was within 1%, Sn in In₂O₃ about 10% too light, C in GaAs 45% too heavy, and Nb in SrTiO₃ 65% too light. Two labs' masses for Al in ZnO themselves differ by a factor of 1.8. The rise of the absorption edge, or of the Fermi level over the valence edge, missed our check: for 10 donors in oxides and GaN, HSE06's was always above the measured one, by a median of 0.24 eV, or 82%, and the meta-GGAs' by 0.23 to 0.29 eV. It had the right order in 39 of the 41 pairs of one lab's samples that differ by over 0.05 eV. The gap's narrowing by carriers missed our check: for Si in β-Ga₂O₃ and Zn in GaAs, HSE06 gave only about 12% of that inferred from measurements, and the meta-GGAs about 5%. In our tests on F in ZnO and Al in Si, a cutoff of 620 eV with finer grids moved the meta-GGAs' change of gap, Fermi level and mass by at most 1%. For Al in 54 atoms of Si, a finer k-mesh moved HSE06's by 3%, 1% and under 1%. The array's shape matters. For 147 dopants in two shapes of cell, scaled to one concentration, r²SCAN's change of gap differed by a median of 0.012 eV (28% of it), and for one in ten by over 0.04 eV, or more than its own size. Between two shapes of cell, for 120 donors and acceptors in r²SCAN, the dopant's effect on the Fermi level differed by a median of 0.006 eV (2% of its depth), and for one in ten by over 0.04 eV (9%). Its effect on the mass differed by under 4% of the mass for nine in ten. ", "HSE06, a screened hybrid": {"k_mesh": "3×3×3, through Γ", "spin": "It was run without spin.", "outcome": "Each dopant gives 1 free electron to the host's conduction band, or 3.1×10²¹ cm⁻³.", "undoped_gap_eV": 3.228, "gap_change_eV": -0.485, "conduction_edge": {"shift_eV": -0.575, "weight_kept_percent": 95, "on_the_dopant_percent": 14.0}, "valence_edge": {"shift_eV": -0.09, "weight_kept_percent": 99, "on_the_dopant_percent": 0.3, "split_between": [{"shift_eV": -0.275, "weight_percent": 22}, {"shift_eV": -0.06, "weight_percent": 52}, {"shift_eV": 0.023, "weight_percent": 24}]}, "free_electrons": {"with_the_dopant": {"fermi_level_above_the_conduction_edge_eV": 1.881, "fermi_level_above_the_valence_edge_eV": 4.624, "absorption_edge's_rise_eV": 1.392, "optical_mass_in_electron_masses": 0.57, "unscreened_plasma_energy_eV": 2.73}, "undoped_in_a_uniform_background": {"gap_change_eV": -0.291, "fermi_level_above_the_conduction_edge_eV": 2.056, "absorption_edge's_rise_eV": 1.761, "optical_mass_in_electron_masses": 0.533, "unscreened_plasma_energy_eV": 2.83}, "undoped_with_rigid_bands": {"fermi_level_above_the_conduction_edge_eV": 1.938, "absorption_edge's_rise_eV": 1.935, "optical_mass_in_electron_masses": 0.56, "optical_mass_by_axis": {"across c": 0.571, "along c": 0.54}, "unscreened_plasma_energy_eV": 2.76, "states_at_the_fermi_level_per_eV_cm3": 3.4e+21}}, "band_at_the_fermi_surface": {"slope_over_the_undoped_band's": 0.98, "with_only_the_seven_nearest_put_down_to_the_array": 0.98, "with_the_array's_own_slowing": 0.84, "weight_kept_percent": 81, "on_the_dopant_percent": 22.0, "mostly_in_its_shell": "s", "on_the_replaced_atom_when_undoped_percent": 6.1}}, "r²SCAN, a meta-GGA": {"k_mesh": "6×6×6, shifted off Γ", "spin": "It was run without spin.", "outcome": "Each dopant gives 1 free electron to the host's conduction band, or 3.1×10²¹ cm⁻³.", "undoped_gap_eV": 2.006, "gap_change_eV": -0.237, "conduction_edge": {"shift_eV": -0.325, "weight_kept_percent": 96, "on_the_dopant_percent": 12.0}, "valence_edge": {"shift_eV": -0.088, "weight_kept_percent": 99, "on_the_dopant_percent": 0.2, "split_between": [{"shift_eV": -0.281, "weight_percent": 21}, {"shift_eV": -0.063, "weight_percent": 50}, {"shift_eV": 0.022, "weight_percent": 27}]}, "free_electrons": {"with_the_dopant": {"fermi_level_above_the_conduction_edge_eV": 1.784, "fermi_level_above_the_valence_edge_eV": 3.553, "absorption_edge's_rise_eV": 1.539, "optical_mass_in_electron_masses": 0.628, "unscreened_plasma_energy_eV": 2.6}, "undoped_in_a_uniform_background": {"gap_change_eV": -0.042, "fermi_level_above_the_conduction_edge_eV": 1.935, "absorption_edge's_rise_eV": 1.885, "optical_mass_in_electron_masses": 0.578, "unscreened_plasma_energy_eV": 2.71}, "undoped_with_rigid_bands": {"fermi_level_above_the_conduction_edge_eV": 1.912, "absorption_edge's_rise_eV": 1.904, "optical_mass_in_electron_masses": 0.584, "optical_mass_by_axis": {"across c": 0.594, "along c": 0.564}, "unscreened_plasma_energy_eV": 2.7, "states_at_the_fermi_level_per_eV_cm3": 3.6e+21}, "rigid_bands'_change_with_spin_orbit_coupling": {"fermi_level's_depth_eV": -0.001, "optical_mass_percent": 0}}, "band_at_the_fermi_surface": {"slope_over_the_undoped_band's": 0.93, "with_only_the_seven_nearest_put_down_to_the_array": 0.93, "with_the_array's_own_slowing": 0.8, "weight_kept_percent": 81, "on_the_dopant_percent": 21.0, "mostly_in_its_shell": "s", "on_the_replaced_atom_when_undoped_percent": 5.5}}, "TASK, a meta-GGA made for band gaps": {"k_mesh": "6×6×6, shifted off Γ", "spin": "It was run without spin.", "outcome": "Each dopant gives 1 free electron to the host's conduction band, or 3.1×10²¹ cm⁻³.", "undoped_gap_eV": 2.893, "gap_change_eV": -0.349, "conduction_edge": {"shift_eV": -0.419, "weight_kept_percent": 93, "on_the_dopant_percent": 15.0}, "valence_edge": {"shift_eV": -0.07, "weight_kept_percent": 99, "on_the_dopant_percent": 0.2, "split_between": [{"shift_eV": -0.225, "weight_percent": 20}, {"shift_eV": -0.054, "weight_percent": 46}, {"shift_eV": 0.003, "weight_percent": 33}]}, "free_electrons": {"with_the_dopant": {"fermi_level_above_the_conduction_edge_eV": 1.611, "fermi_level_above_the_valence_edge_eV": 4.155, "absorption_edge's_rise_eV": 1.251, "optical_mass_in_electron_masses": 0.665, "unscreened_plasma_energy_eV": 2.53}, "undoped_in_a_uniform_background": {"gap_change_eV": -0.104, "fermi_level_above_the_conduction_edge_eV": 1.843, "absorption_edge's_rise_eV": 1.728, "optical_mass_in_electron_masses": 0.598, "unscreened_plasma_energy_eV": 2.67}, "undoped_with_rigid_bands": {"fermi_level_above_the_conduction_edge_eV": 1.801, "absorption_edge's_rise_eV": 1.791, "optical_mass_in_electron_masses": 0.612, "optical_mass_by_axis": {"across c": 0.628, "along c": 0.583}, "unscreened_plasma_energy_eV": 2.64, "states_at_the_fermi_level_per_eV_cm3": 3.8e+21}}, "band_at_the_fermi_surface": {"slope_over_the_undoped_band's": 0.92, "with_only_the_seven_nearest_put_down_to_the_array": 0.92, "with_the_array's_own_slowing": 0.72, "weight_kept_percent": 72, "on_the_dopant_percent": 26.0, "mostly_in_its_shell": "s", "on_the_replaced_atom_when_undoped_percent": 6.4}}, "LAK, a meta-GGA made for gaps and bonding": {"k_mesh": "6×6×6, shifted off Γ", "spin": "It was run without spin.", "outcome": "Each dopant gives 1 free electron to the host's conduction band, or 3.1×10²¹ cm⁻³.", "undoped_gap_eV": 2.266, "gap_change_eV": -0.235, "conduction_edge": {"shift_eV": -0.326, "weight_kept_percent": 96, "on_the_dopant_percent": 13.0}, "valence_edge": {"shift_eV": -0.09, "weight_kept_percent": 99, "on_the_dopant_percent": 0.2, "split_between": [{"shift_eV": -0.295, "weight_percent": 21}, {"shift_eV": -0.064, "weight_percent": 49}, {"shift_eV": 0.024, "weight_percent": 28}]}, "free_electrons": {"with_the_dopant": {"fermi_level_above_the_conduction_edge_eV": 1.776, "fermi_level_above_the_valence_edge_eV": 3.807, "absorption_edge's_rise_eV": 1.536, "optical_mass_in_electron_masses": 0.609, "unscreened_plasma_energy_eV": 2.64}, "undoped_in_a_uniform_background": {"gap_change_eV": -0.02, "fermi_level_above_the_conduction_edge_eV": 1.916, "absorption_edge's_rise_eV": 1.891, "optical_mass_in_electron_masses": 0.564, "unscreened_plasma_energy_eV": 2.75}, "undoped_with_rigid_bands": {"fermi_level_above_the_conduction_edge_eV": 1.902, "absorption_edge's_rise_eV": 1.896, "optical_mass_in_electron_masses": 0.568, "optical_mass_by_axis": {"across c": 0.577, "along c": 0.55}, "unscreened_plasma_energy_eV": 2.74, "states_at_the_fermi_level_per_eV_cm3": 3.5e+21}}, "band_at_the_fermi_surface": {"slope_over_the_undoped_band's": 0.93, "with_only_the_seven_nearest_put_down_to_the_array": 0.93, "with_the_array's_own_slowing": 0.81, "weight_kept_percent": 83, "on_the_dopant_percent": 21.0, "mostly_in_its_shell": "s", "on_the_replaced_atom_when_undoped_percent": 5.7}}, "agreement": "The methods agree on the number of free carriers. At the undoped lattice the gap narrows in HSE06, r²SCAN, TASK and LAK. Against the rigid bands', the optical mass changes by no more than 8% in HSE06, r²SCAN and LAK, and rises in TASK. That difference may be due to the correction for the array, rather than to the functionals."}, "run_times": ["PBEsol relaxation of a doped cell in VASP, 6 runs (56 atoms): 215 to 900 s each on 8 vCPUs (Intel Xeon).", "r²SCAN relaxation of a doped cell in VASP, 2 runs (56 atoms): 1,412 to 2,576 s each on 32 vCPUs (AMD EPYC, Intel Xeon).", "r²SCAN relaxation of a doped cell in VASP (28 atoms): 513 s on 16 vCPUs (Intel Xeon).", "r²SCAN bands of the doped cell in VASP (28 atoms): 988 s on 16 vCPUs (AMD EPYC).", "r²SCAN stress of the doped cell in VASP (28 atoms): 828 s on 16 vCPUs (AMD EPYC).", "r²SCAN stress of the undoped cell in VASP (28 atoms): 260 s on 16 vCPUs (Intel Xeon).", "r²SCAN bands of the undoped cell in VASP (28 atoms): 406 s on 16 vCPUs (AMD EPYC).", "r²SCAN bands of the undoped cell with carriers in a uniform background in VASP (28 atoms): 432 s on 16 vCPUs (AMD EPYC).", "TASK bands of the doped cell in VASP (28 atoms): 799 s on 16 vCPUs (AMD EPYC).", "TASK bands of the undoped cell in VASP (28 atoms): 573 s on 16 vCPUs (Intel Xeon).", "TASK bands of the undoped cell with carriers in a uniform background in VASP (28 atoms): 384 s on 16 vCPUs (Intel Xeon).", "LAK bands of the doped cell in VASP (28 atoms): 690 s on 16 vCPUs (AMD EPYC).", "LAK bands of the undoped cell in VASP (28 atoms): 308 s on 16 vCPUs (Intel Xeon).", "LAK bands of the undoped cell with carriers in a uniform background in VASP (28 atoms): 329 s on 16 vCPUs (AMD EPYC).", "HSE06 bands of the doped cell in VASP (28 atoms): 4,243 s on 32 vCPUs (AMD EPYC).", "HSE06 bands of the undoped cell in VASP (28 atoms): 2,607 s on 32 vCPUs (AMD EPYC).", "HSE06 bands of the undoped cell with carriers in a uniform background in VASP (28 atoms): 3,022 s on 32 vCPUs (AMD EPYC)."]}